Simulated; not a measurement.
{"formula": "Rb2Pa3UO12", "space_group": "R-3m", "property": "band gap", "method": {"name": "HSE06, without phonons or spin–orbit coupling", "program": "dft", "known_error": "In our tests HSE06 left no gap in two magnets that are measured to have one of about 1 eV or more."}, "notes": ["The calculation keeps the crystal's symmetry, so it could miss a gap that needs orbitals or charges to order, or atoms to pair.", "The remaining notes are on the crystal's structure and ground state.", "Few compounds of Pa have been made, so a missing competing phase is likelier than usual.", "Without a U, r²SCAN can turn an insulating oxide or halide with moments into a metal.", "r²SCAN can give a metal moments that are too large, or that the real one lacks, and can choose the wrong order."], "caution": "The crystal's structure or ground state is in some doubt; see the notes after the results.", "values": {"band_gap_eV": 0.0}, "structure": {"cell": {"a": 7.983, "c": 19.724}, "sites": [["Rb", "6c", 0, 0, 0.3958], ["Pa", "9d", 0.5, 0, 0.5], ["U", "3a", 0, 0, 0], ["O", "18h", 0.1229, 0.8771, 0.9399], ["O", "18h", 0.1313, 0.8687, 0.1885]], "relaxed_in": "r²SCAN", "starting_structure": "a calculated one from the Alexandria database"}, "ground_state": {"method": "r²SCAN", "program": "dft", "energy_above_hull_meV_per_atom": 126, "band_gap_eV": 0.0, "band_gap_with_spin_orbit_eV": 0.0, "magnetic_order": "ferromagnetic", "kind_of_order_is_decided_in_this_method": false}, "notes_on_the_results": {"notes": ["The bands touch, cross or nearly do, so any gap is under 0.05 eV.", "The band edges aren't followed once the gap has closed, so how far the bands overlap or have crossed is unknown.", "It isn't counted as a half-metal in HSE06: the majority spin has a gap of 4.03 eV, but the Fermi level lies at or beyond its lower edge.", "The remaining notes are on the crystal's structure and ground state.", "The magnetic order is undecided, since the lowest states are too close to rank with confidence.", "The ground state's Fermi level lies about 0.3 eV below a gap of about 2.1 eV, with 1 hole between them for every 18 atoms.", "The moments vanish in a run with spin–orbit coupling, so the magnetic order that is given may exist only without it."]}, "run_times": {"this_property": ["HSE06 single point with band energies, 2 runs (18 atoms, 50 k-points, spin-polarised): 13 min (bands at 6 k-points) and 19 min (bands at 10 k-points) on 16 vCPUs (Intel Xeon).", "PBEsol+U single point (18 atoms, 2×2×2 k-mesh, spin-polarised): 51 s on 4 vCPUs (Intel Xeon).", "HSE06 single point (18 atoms, 50 k-points, spin-polarised): 14 min on 16 vCPUs (Intel Xeon).", "Together these used 12 vCPU-hours."]}}